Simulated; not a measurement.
{"formula": "Ca2Pd3Bi", "space_group": "R-3m", "property": "relaxed structure and formation energy", "method": {"name": "r²SCAN", "program": "dft", "known_error": "On alloys and other crystals with few anions or none in our tests, it missed measured formation enthalpies by 0.05 eV per atom and volumes by 1.5% on average. Its competing phases and elements may have used any of our builds. Put on one zero, their energies agreed within 0.13 meV per atom in nine of ten, but about one magnetic run in fifty ended in another state."}, "notes": ["A learned potential took the relaxation's first steps, and DFT finished it. No distortion of lower symmetry was looked for, except any that an order of spins or orbitals brings, so the crystal may be unstable against one.", "The values with spin–orbit coupling rest on a further run, with no atom moved. All the others leave it out. In our tests on four compounds of Pb, formation energies lay 0.12 eV per atom below measured enthalpies on average without the coupling, and 0.03 below with it.", "The hull is built from a list of measured and predicted phases of these elements, in the same method. Most of those were relaxed by a learned potential and then loosely by DFT, which in a few left the potential's cell as it was.", "In our tests the cohesive energies of 22 transition metals missed by 0.4 eV per atom on average, and a compound carries its elements' errors in proportion.", "Without spin–orbit coupling, which lowers free atoms of Tl, Pb, Bi and Po, the cohesive energy is too high.", "The states at the Fermi level are averaged over about 0.1 eV.", "The formation energy is relative to fcc Ca, fcc Pd (ferromagnetic in r²SCAN, unlike the real metal; the moments lower that metal by about 10 meV per Pd atom) and rhombohedral Bi.", "Our list of phases has no other structure of this formula, so none was compared."], "values": {"formation_energy_eV_per_atom": -0.683, "energy_above_hull_meV_per_atom": 85, "cohesive_energy_eV_per_atom": 3.81, "band_gap_eV": 0.0, "states_at_fermi_level_per_eV_per_atom": 0.38, "unenhanced_sommerfeld_coefficient_mJ_per_K2_per_mol_of_atoms": 0.88, "density_g_per_cm3": 7.97, "volume_Å3_per_atom": 21.12, "magnetic_order": "none", "formation_energy_with_spin_orbit_eV_per_atom": -0.656, "band_gap_with_spin_orbit_eV": 0.0, "states_at_fermi_level_with_spin_orbit_per_eV_per_atom": 0.39, "dimensions_of_bonding": 3, "is_polar": false, "nearest_neighbours_Å": {"Pd–Bi": 2.79, "Ca–Pd": 3.29}, "neighbours": {"Ca": "9 Pd (6 at 3.29 and 3 at 3.30 Å), 4 Ca (1 at 3.32 and 3 at 3.50 Å) and 3 Bi at 3.34 Å", "Pd": "2 Bi at 2.79 Å, 4 Pd at 2.85 Å and 6 Ca (4 at 3.29 and 2 at 3.30 Å)", "Bi": "6 Pd at 2.79 Å and 6 Ca at 3.34 Å [icosahedron]"}, "lowest_mixture_of_other_formulas": [{"formula": "CaPd2", "space_group": "Fd-3m", "share_of_atoms": 0.5, "formation_energy_eV_per_atom": -0.716, "structure_is_from": "the Materials Project"}, {"formula": "CaPdBi", "space_group": "Pnma", "share_of_atoms": 0.5, "formation_energy_eV_per_atom": -0.82, "structure_is_from": "the Materials Project"}], "energy_above_that_mixture_meV_per_atom": 85}, "structure": {"cell": {"a": 5.691, "c": 13.555}, "sites": [["Ca", "6c", 0, 0, 0.3774], ["Pd", "9d", 0.5, 0, 0.5], ["Bi", "3a", 0, 0, 0]], "relaxed_in": "r²SCAN", "before_relaxation": {"source": "a calculated one from the Alexandria database", "space_group": "R-3m", "cell": {"a": 5.791, "c": 13.453}, "sites": [["Ca", "6c", 0, 0, 0.3759], ["Pd", "9d", 0.5, 0, 0.5], ["Bi", "3a", 0, 0, 0]]}}, "notes_on_the_results": {"notes": ["No lower state came from starting with parallel spins."]}, "run_times": {"relaxation_and_ground_state": ["The learned potential PET-MAD, first guess at the structure, which DFT may not use (6 atoms): 12 s on 4 vCPUs (AMD EPYC).", "r²SCAN single point, 5 runs (6 atoms): from 9 s (4×4×4 k-mesh, spin-polarised) to 17 s (9×9×9 k-mesh) on 4 vCPUs (Intel Xeon), summing to 65 s.", "r²SCAN relaxation (6 atoms, 7×7×7 k-mesh, 5 steps): 15 s on 4 vCPUs (Intel Xeon).", "r²SCAN single point with band energies (6 atoms, 7×7×7 k-mesh, bands at 189 k-points): 29 s on 4 vCPUs (Intel Xeon).", "r²SCAN single point with density of states (6 atoms, 175 k-points, 1,400-point k-mesh for the density of states): 15 s on 4 vCPUs (Intel Xeon).", "r²SCAN+SOC single point with density of states (6 atoms, 175 k-points, 1,400-point k-mesh for the density of states): 22 s on 16 vCPUs (Intel Xeon).", "Together these used 15 vCPU-minutes."]}}